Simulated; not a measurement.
{"subject": "α-Ga₂O₃ with Sb on 6.25% of the Ga sites (2.6×10²¹ cm⁻³)", "series": ["Dopants on 6.25% of the Ga sites of α-Ga₂O₃ (2.6×10²¹ cm⁻³)", "Sb on Ga in α-Ga₂O₃"], "host": {"name": "α-Ga₂O₃", "space_group": "R-3c", "conventional_vectors_ang": {"a": [4.986, 0.0, 0.0], "b": [-2.493, 4.318, 0.0], "c": [0.0, 0.0, 13.444]}, "about": "Its lattice was relaxed beforehand in our DFT code, with r²SCAN.", "conduction_edge_at": "Γ", "valence_edge_at": "0.45 of the way from Γ to X"}, "cell": {"about": "One neutral dopant in a periodic cell with the undoped lattice, so the dopants form an ordered array, all of them substitutional, with no pairs, clusters or compensating defects. It doesn't show whether so much can be dissolved, or how much of it would be active in a real sample. In particular, one neutral dopant can't form a negative DX centre by taking another's electron.", "formula": "Ga15O24Sb", "nearest_dopants_apart_ang": 7.3, "vectors_ang": [[0.0, -5.757, -4.481], [-4.986, -2.878, 4.481], [-4.986, 2.878, -4.481]]}, "structure": {"method": "r²SCAN in VASP 6.6.1 (our patched build), on a k-mesh of 4×4×4, shifted off Γ, with our own optimiser. PBEsol first relaxed 6 starts with no symmetry in a cell of 80 atoms: the dopant on its site, with its neighbours moved out or in, with a bond broken in either of two ways, and shaken. r²SCAN then relaxed the lowest few there, each with the symmetry that it nearly had, and the best once more with no symmetry and a bond stretched. That search was repeated in a cell of 40 atoms, where free electrons cost more, and its best form, if new, was tried too. The lowest, and up to five others that might be lower at this concentration, were then relaxed in this cell. A form with less symmetry is taken only if it's lower by about 0.03 eV. In r²SCAN, a dopant whose valence differs from the replaced atom's began with a moment, and unless one is given lost it, or was lower without it. A hybrid's own relaxation, which wasn't run, might trap a carrier that this leaves free.", "known_error": "The search can miss a lower form for a dopant with two or more spare electrons. ", "site": "Ga site, beside 6 O", "point_group": "3", "keeps_the_site's_symmetry": true, "dopant's_move_ang": 0.21, "bonds_ang": ["O 2.143", "O 2.143", "O 2.143", "O 2.254", "O 2.254", "O 2.254"], "the_replaced_atom's_bonds_ang": ["O 1.927", "O 1.927", "O 1.927", "O 2.071", "O 2.071", "O 2.071"], "atoms_near_the_dopant_ang": ["Sb 0.000 0.000 0.000", "O -2.045 0.134 -0.628", "O 0.907 -1.838 -0.628", "O 1.138 1.704 -0.628", "O -0.753 -1.357 1.634", "O 1.551 0.027 1.635", "O -0.799 1.330 1.634", "Ga 0.000 0.000 3.024", "Ga 0.002 -2.949 0.791", "Ga 2.553 1.476 0.791", "Ga -2.555 1.473 0.792", "Ga -2.541 -1.487 -1.464", "Ga 2.558 -1.458 -1.464", "Ga -0.017 2.944 -1.464", "O -1.513 -2.870 -0.592", "O 3.242 0.125 -0.592", "O -1.729 2.746 -0.592", "O 1.727 -0.117 -2.809", "O -0.762 1.554 -2.809", "O -0.965 -1.437 -2.809", "Ga 2.495 1.483 -2.044", "Ga -2.532 1.419 -2.044", "Ga 0.037 -2.902 -2.044"]}, "lattice_strain": {"method": "r²SCAN in VASP 6.6.1 (our patched build): the doped cell's stress, less the undoped cell's and corrected for the plane waves' cutoff and the forces left on its atoms, over the host's stiffness. This is the strain that would free the cell, to first order, averaged over the dopant's orientations. It includes the free carriers' own effect. The bands below are at the undoped lattice, and the gap's further change is the undoped host's under this strain, in r²SCAN.", "known_error": "Against measured lattices, for 17 dopants in Si, Ge, diamond, GaAs, GaSb and two oxides, the median error in the strain over the dopants' density was 0.25 Å³, or 9%, with every sign right, which passed our check. In those oxides, Nb's in SrTiO₃ was 1% too large, and Sn's in In₂O₃ 37% too small. It has no layered host.", "mean_linear_strain_percent": 1.021, "by_axis_percent": {"across c": 1.401, "along c": 0.26}, "linear_strain_over_the_dopants'_density_ang3": 3.94, "gap's_further_change_eV": -0.358}, "bands": {"method": "Each method is a self-consistent run in VASP 6.6.1 (our patched build) on the structure above, with a Gaussian smearing of 0.08 eV and no spin–orbit coupling. Our own script unfolds its orbitals by projecting them on the host's Bloch states. A doped cell's band edge is where most of the weight of the host's edge state has gone, so the dopant's own states may lie in the gap beyond it. Where the dopant splits degenerate states, an edge or valley is the mean of those that fold onto one k-point of the cell. Changes are from the same cell with no dopant, and an edge's own shift is against the mean potential at the cores of the host's atoms beyond the dopant's neighbours. A share on an atom is that of the weight within all the atoms' spheres. Carriers count as free where over half of their orbital (or 35%, if that gives a whole number of them) lies on the host's few states nearest the edge, or nearly all on its nearest dozen, and the edge itself holds some. Two filled orbitals that share one such state evenly count as one. The plane waves reach 430 eV, with the PAW files Ga_d_GW, O_GW and Sb_GW. Levels are from the doped cell's valence edge, and their ranges are over the k-points that were run. The dopant's own are the states with over a quarter of their weight on it, within the energies that were looked at. For these levels, an edge that isn't well defined is taken as the undoped cell's, aligned by the potential at the cores, or, in a cell with no free carriers or partly filled band, as its lowest empty level, if that is higher.", "known_error": "Which of a dopant's carriers are bound, and its own levels, weren't checked against measurements, and one dopant in a cell can't be a mixture of charge states. Mo on 6.25% of In₂O₃'s In sites has no free electrons here in HSE06, though measured Mo-doped films have 2 to 5×10²⁰ cm⁻³. In our tests on F in ZnO and Al in Si, a cutoff of 620 eV with finer grids moved the meta-GGAs' change of gap, Fermi level and mass by at most 1%. For Al in 54 atoms of Si, a finer k-mesh moved HSE06's by 3%, 1% and under 1%. The array's shape matters. For 147 dopants in two shapes of cell, scaled to one concentration, r²SCAN's change of gap differed by a median of 0.012 eV (28% of it), and for one in ten by over 0.04 eV, or more than its own size. ", "HSE06, a screened hybrid": {"k_mesh": "3×3×3, through Γ", "spin": "It was run without spin.", "outcome": "It gives no free carriers.", "undoped_gap_eV": 4.616, "conduction_edge": {"note": "It isn't well defined, since the dopant spreads its weight over levels that lie well apart.", "split_between": [{"shift_eV": -2.124, "weight_percent": 38}, {"shift_eV": 0.699, "weight_percent": 60}]}, "valence_edge": {"shift_eV": -0.05, "weight_kept_percent": 94, "on_the_dopant_percent": 0.7}, "gap_between_the_cell's_filled_and_empty_bands_at_the_k_points_run_eV": 2.373, "conduction_band_at_the_level_that_one_electron_for_each_dopant_would_reach": {"slope_over_the_undoped_band's": 0.86, "with_only_the_seven_nearest_put_down_to_the_array": 0.78, "with_the_array's_own_slowing": 0.65, "weight_kept_percent": 67, "on_the_dopant_percent": 14.0, "mostly_in_its_shell": "p", "on_the_replaced_atom_when_undoped_percent": 3.2}, "impurity_bands_in_the_gap": [{"mean_eV": 2.94, "range_eV": [2.54, 2.99], "filled_percent": 100, "on_the_dopant_percent": 36, "on_its_neighbours_percent": 52, "can_hold_electrons": 2}], "dopant's_own_levels": [{"shell": "s", "lies": "in the gap", "mean_eV": 2.95, "range_eV": [2.88, 2.99], "filled_percent": 100, "on_the_dopant_percent": 37}, {"shell": "p", "lies": "in the conduction band", "mean_eV": 7.54, "range_eV": [7.25, 7.83], "filled_percent": 0, "on_the_dopant_percent": 33}], "energies_looked_at_eV": [-1.1, 8.9]}, "r²SCAN, a meta-GGA": {"k_mesh": "6×6×6, shifted off Γ", "spin": "It was run without spin.", "outcome": "It gives no free carriers.", "undoped_gap_eV": 3.513, "conduction_edge": {"note": "It isn't well defined, since the dopant spreads its weight over levels that lie well apart.", "split_between": [{"shift_eV": -1.353, "weight_percent": 48}, {"shift_eV": 0.772, "weight_percent": 50}]}, "valence_edge": {"shift_eV": -0.046, "weight_kept_percent": 94, "on_the_dopant_percent": 0.7}, "gap_between_the_cell's_filled_and_empty_bands_at_the_k_points_run_eV": 1.577, "conduction_band_at_the_level_that_one_electron_for_each_dopant_would_reach": {"slope_over_the_undoped_band's": 0.91, "with_only_the_seven_nearest_put_down_to_the_array": 0.82, "with_the_array's_own_slowing": 0.69, "weight_kept_percent": 70, "on_the_dopant_percent": 11.0, "mostly_in_its_shell": "p", "on_the_replaced_atom_when_undoped_percent": 3.2}, "impurity_bands_in_the_gap": [{"mean_eV": 2.68, "range_eV": [2.21, 2.75], "filled_percent": 100, "on_the_dopant_percent": 34, "on_its_neighbours_percent": 53, "can_hold_electrons": 2}], "dopant's_own_levels": [{"shell": "s", "lies": "in the gap", "mean_eV": 2.68, "range_eV": [2.31, 2.75], "filled_percent": 100, "on_the_dopant_percent": 35}, {"shell": "p", "lies": "in the conduction band", "mean_eV": 6.51, "range_eV": [6.07, 6.8], "filled_percent": 0, "on_the_dopant_percent": 39}], "energies_looked_at_eV": [-1.2, 7.8]}, "TASK, a meta-GGA made for band gaps": {"k_mesh": "6×6×6, shifted off Γ", "spin": "It was run without spin.", "outcome": "It gives no free carriers.", "undoped_gap_eV": 4.581, "conduction_edge": {"note": "It isn't well defined, since the dopant spreads its weight over levels that lie well apart.", "split_between": [{"shift_eV": -2.02, "weight_percent": 36}, {"shift_eV": 0.616, "weight_percent": 63}]}, "valence_edge": {"shift_eV": -0.044, "weight_kept_percent": 94, "on_the_dopant_percent": 0.8}, "gap_between_the_cell's_filled_and_empty_bands_at_the_k_points_run_eV": 2.228, "conduction_band_at_the_level_that_one_electron_for_each_dopant_would_reach": {"slope_over_the_undoped_band's": 0.87, "with_only_the_seven_nearest_put_down_to_the_array": 0.79, "with_the_array's_own_slowing": 0.67, "weight_kept_percent": 68, "on_the_dopant_percent": 13.0, "mostly_in_its_shell": "p", "on_the_replaced_atom_when_undoped_percent": 3.3}, "impurity_bands_in_the_gap": [{"mean_eV": 2.95, "range_eV": [2.61, 3.01], "filled_percent": 100, "on_the_dopant_percent": 35, "on_its_neighbours_percent": 54, "can_hold_electrons": 2}], "dopant's_own_levels": [{"shell": "s", "lies": "in the gap", "mean_eV": 2.95, "range_eV": [2.67, 3.01], "filled_percent": 100, "on_the_dopant_percent": 35}, {"shell": "p", "lies": "in the conduction band", "mean_eV": 7.32, "range_eV": [6.81, 7.72], "filled_percent": 0, "on_the_dopant_percent": 41}], "energies_looked_at_eV": [-1.2, 8.7]}, "LAK, a meta-GGA made for gaps and bonding": {"k_mesh": "6×6×6, shifted off Γ", "spin": "It was run without spin.", "outcome": "It gives no free carriers.", "undoped_gap_eV": 3.833, "conduction_edge": {"note": "It isn't well defined, since the dopant spreads its weight over levels that lie well apart.", "split_between": [{"shift_eV": -1.487, "weight_percent": 45}, {"shift_eV": 0.752, "weight_percent": 53}]}, "valence_edge": {"shift_eV": -0.047, "weight_kept_percent": 94, "on_the_dopant_percent": 0.7}, "gap_between_the_cell's_filled_and_empty_bands_at_the_k_points_run_eV": 1.726, "conduction_band_at_the_level_that_one_electron_for_each_dopant_would_reach": {"slope_over_the_undoped_band's": 0.91, "with_only_the_seven_nearest_put_down_to_the_array": 0.82, "with_the_array's_own_slowing": 0.69, "weight_kept_percent": 70, "on_the_dopant_percent": 11.0, "mostly_in_its_shell": "p", "on_the_replaced_atom_when_undoped_percent": 3.3}, "impurity_bands_in_the_gap": [{"mean_eV": 2.83, "range_eV": [2.39, 2.91], "filled_percent": 100, "on_the_dopant_percent": 36, "on_its_neighbours_percent": 52, "can_hold_electrons": 2}], "dopant's_own_levels": [{"shell": "s", "lies": "in the gap", "mean_eV": 2.83, "range_eV": [2.48, 2.91], "filled_percent": 100, "on_the_dopant_percent": 36}, {"shell": "p", "lies": "in the conduction band", "mean_eV": 6.88, "range_eV": [6.4, 7.16], "filled_percent": 0, "on_the_dopant_percent": 39}], "energies_looked_at_eV": [-1.1, 8.1]}, "agreement": "The methods agree on the number of free carriers."}, "run_times": ["PBEsol relaxation of a doped cell in VASP, 12 runs (40 to 80 atoms): 67 to 858 s each on 8 vCPUs (AMD EPYC, Intel Xeon).", "r²SCAN relaxation of a doped cell in VASP, 7 runs (40 to 80 atoms): 473 to 3,906 s each on 32 vCPUs (AMD EPYC, Intel Xeon).", "r²SCAN relaxation of a doped cell in VASP (40 atoms): 882 s on 16 vCPUs (AMD EPYC).", "r²SCAN bands of the doped cell in VASP (40 atoms): 775 s on 16 vCPUs (Intel Xeon).", "r²SCAN stress of the doped cell in VASP (40 atoms): 1,047 s on 16 vCPUs (AMD EPYC).", "r²SCAN stress of the undoped cell in VASP (40 atoms): 767 s on 16 vCPUs (AMD EPYC).", "r²SCAN bands of the undoped cell in VASP (40 atoms): 551 s on 16 vCPUs (Intel Xeon).", "TASK bands of the doped cell in VASP (40 atoms): 1,177 s on 16 vCPUs (Intel Xeon).", "TASK bands of the undoped cell in VASP (40 atoms): 724 s on 16 vCPUs (AMD EPYC).", "LAK bands of the doped cell in VASP (40 atoms): 830 s on 16 vCPUs (AMD EPYC).", "LAK bands of the undoped cell in VASP (40 atoms): 763 s on 16 vCPUs (AMD EPYC).", "HSE06 bands of the doped cell in VASP (40 atoms): 4,572 s on 32 vCPUs (Intel Xeon).", "HSE06 bands of the undoped cell in VASP (40 atoms): 5,121 s on 32 vCPUs (AMD EPYC)."]}